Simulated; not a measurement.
{"formula": "AgPdPtO4", "space_group": "Imma", "property": "relaxed structure and formation energy", "method": {"name": "r²SCAN", "program": "our DFT code", "known_error": "On oxides and halides in our tests, it missed measured formation enthalpies by 0.07 eV per atom and volumes by 1% on average. Its competing phases and elements may have used any of our builds. Put on one zero, their energies agreed within 0.13 meV per atom in nine of ten, but about one magnetic run in fifty ended in another state."}, "notes": ["A learned potential took the relaxation's first steps, and DFT finished it. No distortion of lower symmetry was looked for, except any that an order of spins or orbitals brings, so the crystal may be unstable against one.", "The values with spin–orbit coupling rest on a further run, with no atom moved and the spins started along c. All the others leave it out. In our tests on six compounds, our DFT code and VASP differed by 0.01 eV per atom on average in the coupling's effect on the formation energy.", "The hull is built from a list of measured and predicted phases of these elements, in the same method. Most of those were relaxed by a learned potential and then loosely by DFT, which in a few left the potential's cell as it was.", "In our tests the cohesive energies of 22 transition metals missed by 0.4 eV per atom on average, and a compound carries its elements' errors in proportion.", "A label such as O1 counts that element's sites, in the structure's order.", "The formation energy is relative to fcc Ag, fcc Pd (ferromagnetic in r²SCAN, unlike the real metal; the moments lower that metal by about 10 meV per Pd atom), fcc Pt and O₂ molecules.", "Our list of phases has no other structure of this formula, so none was compared.", "Its gap is called direct or indirect in the zone of the magnetic cell, which is twice as large as the crystal's primitive cell and folds its bands.", "r²SCAN can choose the wrong magnetic order, or give one to a crystal that really has none."], "caution": "Some of these results are doubtful; see the notes after them.", "structure": {"cell": {"a": 6.041, "b": 6.261, "c": 9.56}, "sites": [["Ag", "4e", 0, 0.25, 0.6456], ["Pd", "4c", 0.25, 0.25, 0.25], ["Pt", "4a", 0, 0, 0], ["O", "8h", 0, 0.0367, 0.2099], ["O", "8i", 0.2137, 0.25, 0.0065]], "relaxed_in": "r²SCAN", "before_relaxation": {"source": "a calculated one from the Alexandria database", "space_group": "Imma", "cell": {"a": 6.139, "b": 6.355, "c": 9.695}, "sites": [["Ag", "4e", 0, 0.25, 0.6456], ["Pd", "4c", 0.25, 0.25, 0.25], ["Pt", "4a", 0, 0, 0], ["O", "8h", 0, 0.0373, 0.21], ["O", "8i", 0.2127, 0.25, 0.0054]]}}, "values": {"formation_energy_eV_per_atom": -0.469, "energy_above_hull_meV_per_atom": 70, "cohesive_energy_eV_per_atom": 3.9, "band_gap_eV": 0.49, "gap_is_direct": false, "least_direct_gap_eV": 0.64, "density_g_per_cm3": 8.7, "volume_Å3_per_atom": 12.91, "magnetic_order": "antiferromagnetic", "kind_of_order_is_decided_in_this_method": true, "net_moment_μB_per_formula_unit": 0.0, "formation_energy_with_spin_orbit_eV_per_atom": -0.482, "band_gap_with_spin_orbit_eV": 0.5, "dimensions_of_bonding": 3, "is_polar": false, "nearest_neighbours_Å": {"Pt–O": 2.02, "Pd–O": 2.05, "Ag–O": 2.26}, "neighbours": {"Ag": "4 O at 2.26 Å [AgO₄ tetrahedron, angles 100 to 113°]", "Pd": "6 O (4 at 2.05 and 2 at 2.34 Å)", "Pt": "6 O (2 at 2.02 and 4 at 2.03 Å) [PtO₆ octahedron, angles 79 to 101°]", "O1": "1 Pt at 2.02 Å, 2 Pd at 2.05 Å and 1 Ag at 2.26 Å", "O2": "2 Pt at 2.03 Å (101° apart), 1 Ag at 2.26 Å and 1 Pd at 2.34 Å"}, "shortest_distances_of_other_pairs_Å": {"Pd–Pd": 3.02, "Pt–Pt": 3.13, "Pd–Pt": 3.23, "Ag–Pd": 3.62, "Ag–Ag": 3.62, "Ag–Pt": 3.68}, "lowest_mixture_of_other_formulas": [{"formula": "AgPdPt2O6", "space_group": "Cmmm", "share_of_atoms": 0.714, "formation_energy_eV_per_atom": -0.58, "structure_is_from": "OQMD"}, {"formula": "AgPdO2", "space_group": "P2/m", "share_of_atoms": 0.286, "formation_energy_eV_per_atom": -0.437, "structure_is_from": "the Materials Project"}], "energy_above_that_mixture_meV_per_atom": 70}, "notes_on_the_results": {"notes": ["Through its 4 O, Ag shares corners with 6 Pd and 6 Pt. Through its 6 O, Pd shares edges with 2 Pd and 4 Pt, and corners with 6 Ag. Through its 6 O, Pt shares edges with 4 Pd and 2 Pt, and corners with 6 Ag.", "Without a U, the gap in r²SCAN of a compound with moments on an open d shell can be several times too narrow."]}, "run_times": {"relaxation_and_ground_state": ["The learned potential PET-MAD, first guess at the structure, which DFT may not use (14 atoms): 12 s on 4 vCPUs (AMD EPYC).", "Our DFT code, r²SCAN single point, 5 runs (14 atoms): from 11 s (5×5×5 k-mesh, light settings) to 33 s (192 k-points, spin-polarised) on 4 vCPUs (Intel Xeon), summing to 98 s.", "Our DFT code, r²SCAN single point, 10 runs (spin-polarised): from 7 s (14 atoms, 6×6×6 k-mesh) to 44 s (28 atoms, 64 k-points, light settings) on 16 vCPUs, summing to 3.2 min.", "Our DFT code, r²SCAN relaxation (14 atoms, 5×5×5 k-mesh, spin-polarised, 8 steps): 16 s on 16 vCPUs (AMD EPYC).", "Our DFT code, r²SCAN single point with band energies, 3 runs (28 atoms, spin-polarised): from 15 s (36 k-points, bands at 13 k-points) to 45 s (96 k-points, bands at 67 k-points) on 16 vCPUs (AMD EPYC), summing to 85 s.", "Our DFT code, r²SCAN+SOC single point with band energies (28 atoms, 36 k-points, bands at 13 k-points): 32 s on 16 vCPUs (AMD EPYC).", "Together these used 95 vCPU-minutes."]}}